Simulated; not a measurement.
{"formula": "Ra2EuWO6", "space_group": "Fm-3m", "property": "band gap", "method": {"name": "HSE06, without phonons or spin–orbit coupling", "program": "our DFT code", "known_error": "In our tests on three rock-salt chalcogenides of divalent europium, HSE06's gap was 1 to 1.5 eV narrower than the measured one, and we have no test on its other compounds."}, "notes": ["With divalent europium this gap depends on the code: VASP's is usually about 0.3 eV narrower than our DFT code's.", "HSE06 with spin–orbit coupling isn't set up here for magnets.", "Spin–orbit coupling, which is left out, may change this gap.", "The remaining notes are on the crystal's structure and ground state.", "Nearly all the compounds of Ra from which the hull is built are copies of like elements' compounds, so a missing competing phase is likelier than usual.", "r²SCAN can make the volume of a compound of divalent Eu 5% too small.", "r²SCAN can choose the wrong magnetic order in a metal."], "caution": "Some of these results are doubtful; see the notes after them.", "values": {"band_gap_eV": 0.56, "gap_type": "direct", "valence_top_at": "X", "conduction_bottom_at": "X", "least_direct_gap_eV": 0.56, "band_gap_with_spin_orbit_eV": null}, "structure": {"cell": {"a": 8.634}, "sites": [["Ra", "8c", 0.25, 0.25, 0.25], ["Eu", "4a", 0, 0, 0], ["W", "4b", 0.5, 0.5, 0.5], ["O", "24e", 0.275, 0, 0]], "relaxed_in": "r²SCAN", "starting_structure": "a guess, made by putting other elements into another crystal's structure, with its cell estimated from like compounds, by learned potentials and a fit to DFT's volumes"}, "ground_state": {"method": "r²SCAN", "program": "our DFT code", "energy_above_hull_meV_per_atom": 0, "band_gap_eV": 0.0, "band_gap_with_spin_orbit_eV": 0.0, "magnetic_order": "ferromagnetic"}, "notes_on_the_results": {"notes": ["Both edges belong to the majority spin.", "HSE06 can hold up moments and open a false gap in a compound of a 4d or 5d metal that is really a metal, as many ruthenates and molybdates are.", "The structure was relaxed as a metal's, since r²SCAN leaves it no gap.", "The remaining notes are on the crystal's structure and ground state.", "The crystal's relaxation began in space group C2/m with 10 atoms in the primitive cell, and ended within 0.03 Å of the higher symmetry of space group Fm-3m.", "r²SCAN puts europium's filled 4f states too high, which often closes a gap, and then makes its magnetic order unreliable. In that functional the crystal's electrons nearly fill whole bands, so the real one may well be a semiconductor.", "Spin–orbit coupling takes the ground state's density of states at the Fermi level from 0.22 to 0.14 per eV per atom."]}, "run_times": {"this_property": ["Our DFT code, HSE06 single point with band energies, 3 runs (10 atoms, 105 k-points, spin-polarised): from 7.4 min (bands at 5 k-points) to 16 min (bands at 8 k-points) on 32 vCPUs (Intel Xeon), summing to 35 min.", "Our DFT code, PBEsol+U single point, 2 runs (10 atoms, 16 k-points, spin-polarised): 18 to 28 s each on 4 vCPUs (Intel Xeon).", "Our DFT code, PBEsol+U search for the lowest filling of the orbitals (10 atoms, 16 k-points, spin-polarised, light settings): 42 s on 4 vCPUs (Intel Xeon).", "Together these used 19 vCPU-hours."]}}